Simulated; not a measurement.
{"formula": "Na2BiSbS4", "space_group": "P2/m", "property": "relaxed structure and formation energy", "method": {"name": "r²SCAN", "program": "dft", "known_error": "On compounds other than oxides and halides in our tests, it missed measured formation enthalpies by 0.06 eV per atom and volumes by 1.6% on average. Its competing phases and elements may have used any of our builds. Put on one zero, their energies agreed within 0.13 meV per atom in nine of ten, but about one magnetic run in fifty ended in another state."}, "notes": ["A learned potential took the relaxation's first steps, and DFT finished it. No distortion of lower symmetry was looked for, except any that an order of spins or orbitals brings, so the crystal may be unstable against one.", "The values with spin–orbit coupling rest on a further run, with no atom moved. All the others leave it out. In our tests on four compounds of Pb, formation energies lay 0.12 eV per atom below measured enthalpies on average without the coupling, and 0.03 below with it.", "The hull is built from a list of measured and predicted phases of these elements, in the same method. Most of those were relaxed by a learned potential and then loosely by DFT, which in a few left the potential's cell as it was.", "Without spin–orbit coupling, which lowers free atoms of Tl, Pb, Bi and Po, the cohesive energy is too high.", "A label such as Na1 counts that element's sites, in the structure's order.", "Our list of phases has no other structure of this formula, so none was compared.", "Without spin–orbit coupling, the gap in r²SCAN of a compound of Pb, Bi or Po can be far wider than the real one, as it is in PbTe and Bi₂Te₃.", "With spin–orbit coupling a gap in r²SCAN is usually too narrow, so it needn't be nearer the real one than the gap without."], "values": {"formation_energy_eV_per_atom": -0.809, "energy_above_hull_meV_per_atom": 34, "cohesive_energy_eV_per_atom": 3.16, "band_gap_eV": 1.35, "gap_is_direct": false, "least_direct_gap_eV": 1.61, "density_g_per_cm3": 4.49, "volume_Å3_per_atom": 23.37, "magnetic_order": "none", "formation_energy_with_spin_orbit_eV_per_atom": -0.76, "band_gap_with_spin_orbit_eV": 1.05, "least_direct_gap_with_spin_orbit_eV": 1.29, "dimensions_of_bonding": 3, "is_polar": false, "nearest_neighbours_Å": {"Sb–S": 2.78, "Bi–S": 2.83, "Na–S": 2.89}, "neighbours": {"Na1": "6 S at 2.94 Å [NaS₆ octahedron, angles 86 to 94°]", "Na2": "6 S at 2.89 Å [NaS₆ octahedron, angles 86 to 94°]", "Bi": "6 S at 2.83 Å [BiS₆ octahedron]", "Sb": "6 S (2 at 2.78 and 4 at 2.79 Å) [SbS₆ octahedron]", "S1": "1 Sb at 2.78 Å, 2 Bi at 2.83 Å and 3 Na (2 at 2.89 and 1 at 2.94 Å)", "S2": "2 Sb at 2.79 Å, 1 Bi at 2.83 Å and 3 Na (1 at 2.89 and 2 at 2.94 Å)"}, "lowest_mixture_of_other_formulas": [{"formula": "NaBiS2", "space_group": "R-3m", "share_of_atoms": 0.5, "formation_energy_eV_per_atom": -0.878, "structure_is_from": "the Materials Project"}, {"formula": "NaSbS2", "space_group": "C2/c", "share_of_atoms": 0.5, "formation_energy_eV_per_atom": -0.808, "structure_is_from": "the Materials Project"}], "energy_above_that_mixture_meV_per_atom": 34}, "structure": {"cell": {"a": 6.934, "b": 4.004, "c": 7.12, "beta": 108.96}, "sites": [["Na", "1a", 0, 0, 0], ["Na", "1e", 0.5, 0.5, 0], ["Bi", "1f", 0, 0.5, 0.5], ["Sb", "1g", 0.5, 0, 0.5], ["S", "2m", 0.2512, 0, 0.7377], ["S", "2n", 0.2602, 0.5, 0.2653]], "relaxed_in": "r²SCAN", "before_relaxation": {"source": "a calculated one from the Alexandria database", "space_group": "P2/m", "cell": {"a": 6.974, "b": 4.028, "c": 7.184, "beta": 108.87}, "sites": [["Na", "1a", 0, 0, 0], ["Na", "1e", 0.5, 0.5, 0], ["Bi", "1f", 0, 0.5, 0.5], ["Sb", "1g", 0.5, 0, 0.5], ["S", "2m", 0.2507, 0, 0.736], ["S", "2n", 0.2611, 0.5, 0.2672]]}}, "notes_on_the_results": {"notes": ["Through its 6 S, Na1 shares edges with 6 Na, 4 Bi and 2 Sb, and corners with 6 Sb. Through its 6 S, Na2 shares edges with 6 Na, 2 Bi and 4 Sb, and corners with 6 Bi. Through its 6 S, Bi shares edges with 6 Na, 2 Bi and 4 Sb, and corners with 6 Na. Through its 6 S, Sb shares edges with 6 Na, 4 Bi and 2 Sb, and corners with 6 Na.", "The formation energy is relative to bcc Na, rhombohedral Bi, rhombohedral Sb and orthorhombic S₈.", "No moments survive from a start with parallel spins.", "The band gap is indirect, from the zone-boundary point k = (0, 0.5, 0) to the zone-boundary point k = (0, 0, 0.5). The least direct gap lies at the zone-boundary point k = (0, 0, 0.5). Here k is in the reciprocal axes of the conventional cell."]}, "run_times": {"relaxation_and_ground_state": ["The learned potential PET-MAD, first guess at the structure, which DFT may not use (8 atoms): 14 s on 4 vCPUs (Intel Xeon).", "r²SCAN single point, 3 runs (8 atoms): from 4 s (32 k-points) to 15 s (224 k-points) on 4 vCPUs (Intel Xeon), summing to 31 s.", "r²SCAN relaxation (8 atoms, 54 k-points, 5 steps): 12 s on 4 vCPUs (Intel Xeon).", "r²SCAN single point with band energies, 4 runs (8 atoms, 54 k-points): from 9 s (bands at 15 k-points) to 17 s (bands at 60 k-points) on 4 vCPUs (Intel Xeon), summing to 53 s.", "r²SCAN+SOC single point with band energies, 2 runs (8 atoms, 32 k-points): 4 s (bands at 14 k-points) and 7 s (with a search for the band edges over many further k-points) on 16 vCPUs.", "Together these used 10 vCPU-minutes."]}}